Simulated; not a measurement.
{"formula": "Ag2Al2TeS3", "space_group": "C2", "property": "phonon spectrum", "method": {"name": "harmonic phonons by finite displacements in r²SCAN", "program": "The DFT code for the forces and phonopy 4.13 for the dynamical matrices, with our own scripts for the force constants, their interpolation and the sums", "known_error": "In our tests of r²SCAN on insulators without moments, the highest optical frequency at Γ, without any longitudinal shift, was typically 1.3% from the measured one (91 crystals) and the entropy at 298 K 1.2% (62), with nine in ten within about 6 and 4%, but one soft polar mode was 30% too low. Those tests had phonopy's usual interpolation, and not this one, which hasn't been tested against measurement. It's least sure for the softest sound waves, which it can make too stiff or too soft, and so for the displacements, above all in layers, chains or molecules."}, "notes": ["The force constants are from frozen waves at 6 distinct wavevectors, on a superlattice that is at least 11 Å across.", "The LO–TO splitting is from Born charges and ε∞ found by perturbation theory with r²SCAN.", "The optical frequencies at Γ are without the shift of the longitudinal modes.", "The sums over the modes are given whether or not the crystal survives to each temperature, and leave out anharmonicity and thermal expansion.", "An instability between the calculated wavevectors could be missed, as could a weak one to a uniform strain.", "The Debye temperature is that of a Debye spectrum with the same mean frequency, and can lie far from the usual one, which rests on the sound waves.", "Wavevectors q are in the reciprocal axes of the conventional cell.", "The values leave out spin–orbit coupling.", "The remaining notes are on the crystal's structure and ground state.", "r²SCAN puts Cu's and Ag's filled d levels too high, so such a compound's gap is typically 0.6 to 1.1 eV too narrow, and can close."], "structure": {"cell": {"a": 12.043, "b": 5.796, "c": 6.028, "beta": 117.45}, "sites": [["Ag", "4c", 0.1412, 0, 0.8708], ["Al", "4c", 0.1313, 0.544, 0.3967], ["Te", "2a", 0, 0.3008, 0], ["S", "2b", 0, 0.7446, 0.5], ["S", "4c", 0.2496, 0.2874, 0.6989]], "relaxed_in": "r²SCAN", "starting_structure": "a calculated one from the Open Quantum Materials Database"}, "values": {"has_imaginary_modes": false, "highest_frequency_cm-1": 474, "optical_frequencies_at_gamma_cm-1": [29, 39, 55, 67, 97, 102, 137, 150, 185, 198, 214, 221, 226, 262, 282, 356, 384, 412, 416, 426, 431], "highest_longitudinal_frequency_at_gamma_cm-1": 474, "frequencies_at_zone_boundary_cm-1": {"q = (1, 0, 1/2)": [24, 39, 47, 54, 61, 65, 72, 109, 127, 141, 174, 177, 181, 184, 216, 228, 270, 271, 360, 370, 421, 427, 446, 448], "q = (1, 0, 0)": [28, 38, 46, 50, 50, 56, 88, 123, 126, 130, 166, 170, 185, 190, 209, 225, 272, 276, 342, 399, 424, 432, 443, 451], "q = (1/2, 1/2, 1/2)": [33, 38, 41, 46, 50, 53, 86, 115, 120, 132, 154, 176, 189, 200, 219, 226, 268, 286, 351, 388, 424, 429, 436, 439], "q = (1/2, 1/2, 0)": [34, 36, 45, 52, 59, 69, 88, 108, 120, 136, 152, 165, 184, 208, 224, 228, 259, 282, 358, 378, 420, 428, 442, 447], "q = (0, 0, 1/2)": [35, 36, 44, 51, 61, 65, 100, 104, 119, 127, 129, 177, 180, 218, 220, 227, 267, 289, 346, 404, 411, 428, 430, 447]}, "dispersion_cm-1": {"(ζ, 0, 0)": {"ζ = 0": [0, 0, 0, 29, 39, 55, 67, 97, 102, 139, 150, 185, 198, 221, 222, 227, 262, 289, 356, 390, 412, 416, 426, 465], "ζ = 1/4*": [16, 16, 28, 33, 40, 55, 70, 98, 105, 138, 149, 185, 197, 218, 221, 227, 263, 287, 354, 390, 416, 419, 426, 464], "ζ = 1/2*": [24, 28, 39, 44, 45, 55, 79, 106, 111, 137, 145, 184, 194, 210, 215, 227, 265, 284, 349, 392, 422, 426, 429, 460], "ζ = 3/4*": [27, 35, 46, 48, 49, 55, 86, 117, 123, 135, 148, 180, 191, 196, 210, 226, 269, 279, 344, 397, 424, 430, 438, 455], "ζ = 1": [28, 38, 46, 50, 50, 56, 88, 123, 126, 130, 166, 170, 185, 190, 209, 225, 272, 276, 342, 399, 424, 432, 443, 451]}, "(0, ζ, 0)": {"ζ = 0": [0, 0, 0, 29, 40, 55, 67, 97, 107, 137, 150, 185, 202, 214, 222, 226, 262, 282, 360, 384, 414, 416, 431, 467], "ζ = 1/4*": [26, 29, 39, 39, 49, 64, 76, 102, 106, 134, 148, 174, 194, 216, 225, 226, 261, 282, 364, 374, 417, 422, 432, 462], "ζ = 1/2*": [34, 42, 42, 50, 60, 69, 87, 113, 114, 133, 155, 162, 183, 211, 225, 227, 259, 282, 357, 378, 424, 427, 437, 449], "ζ = 3/4*": [32, 40, 48, 49, 54, 60, 89, 115, 122, 137, 165, 167, 182, 196, 218, 226, 265, 280, 345, 396, 427, 431, 440, 444], "ζ = 1": [28, 38, 46, 50, 50, 56, 88, 123, 126, 130, 166, 170, 185, 190, 209, 225, 272, 276, 342, 399, 424, 432, 443, 451]}, "(0, 0, ζ)": {"ζ = 0": [0, 0, 0, 29, 39, 55, 67, 98, 102, 137, 150, 188, 198, 216, 221, 228, 262, 292, 356, 396, 412, 426, 430, 444], "ζ = 1/8*": [15, 18, 30, 34, 42, 55, 68, 97, 104, 136, 148, 187, 195, 217, 221, 227, 263, 292, 354, 398, 412, 426, 430, 444], "ζ = 1/4*": [26, 29, 36, 47, 55, 59, 78, 96, 108, 133, 142, 183, 190, 218, 220, 227, 264, 291, 351, 401, 411, 426, 431, 445], "ζ = 3/8*": [33, 34, 41, 52, 58, 64, 95, 100, 114, 129, 135, 178, 184, 218, 220, 227, 266, 289, 348, 404, 411, 427, 430, 446], "ζ = 1/2": [35, 36, 44, 51, 61, 65, 100, 104, 119, 127, 129, 177, 180, 218, 220, 227, 267, 289, 346, 404, 411, 428, 430, 447]}}, "density_of_states": {"bin_width_cm-1": 25, "percent_of_modes": [1, 15, 10, 4, 7, 7, 4, 8, 7, 4, 4, 4, 0, 1, 3, 3, 4, 12, 1]}, "mean_frequency_cm-1": 204, "mean_frequency_by_element_cm-1": {"Ag": 67, "Al": 314, "Te": 115, "S": 253}, "debye_temperature_of_the_mean_frequency_K": 392, "widest_gap_cm-1": 48, "branch_groups": [{"branches": 16, "range_cm-1": [0, 230], "kinetic_energy_percent": {"Ag": 37, "S": 34, "Te": 17, "Al": 12}}, {"branches": 2, "range_cm-1": [259, 294], "kinetic_energy_percent": {"S": 58, "Al": 32}}, {"branches": 2, "range_cm-1": [342, 405], "kinetic_energy_percent": {"Al": 62, "S": 36}}, {"branches": 4, "range_cm-1": [411, 474], "kinetic_energy_percent": {"Al": 57, "S": 43}}], "zero_point_energy_meV_per_atom": 38.0, "vibrational_free_energy_meV_per_atom": {"50 K": 37, "100 K": 31, "200 K": 11, "298 K": -20, "600 K": -156, "1000 K": -394}, "vibrational_entropy_J_per_K_mol_atoms": {"50 K": 6.2, "100 K": 13.8, "200 K": 25.8, "298 K": 34.3, "600 K": 50.7, "1000 K": 63.2}, "isochoric_heat_capacity_J_per_K_mol_atoms": {"50 K": 8.2, "100 K": 14.0, "200 K": 20.1, "298 K": 22.4, "600 K": 24.2, "1000 K": 24.7}, "isochoric_specific_heat_at_298_K_J_per_g_K": 0.363, "mean_on_site_force_constant_N_per_m": {"Ag": 41, "Al": 182, "Te": 135, "S": 145}, "rms_displacement_along_one_axis_at_298_K_Å": {"Ag": 0.174, "Al": 0.106, "Te": 0.119, "S": 0.114}, "rms_displacement_along_one_axis_at_0_K_Å": {"Ag": 0.055, "Al": 0.053, "Te": 0.041, "S": 0.054}, "rms_displacement_by_axis_at_298_K_Å": {"Ag": {"a": 0.174, "b": 0.183, "c": 0.156}, "Al": {"a": 0.103, "b": 0.105, "c": 0.107}, "Te": {"a": 0.142, "b": 0.11, "c": 0.115}, "S": {"a": 0.111, "b": 0.111, "c": 0.112}}}, "ground_state": {"method": "r²SCAN", "program": "dft", "energy_above_hull_meV_per_atom": 49, "magnetic_order": "none"}, "notes_on_the_results": {"notes": ["For the interpolation, each force constant, apart from the dipoles' part, which is summed by Ewald's method, is shared among its pair's periodic images, with weights that fall as the seventh power of their distance, and the shares are then adjusted to meet Born and Huang's conditions of rotational invariance and zero stress. That leaves the modes at the superlattice's own wavevectors as they were calculated.", "The zone's boundary is listed only where a wave doubles the cell. The softest mode there has 59% of its kinetic energy on Ag and 30% on Te.", "The dispersion's lines are in the reciprocal axes of the conventional cell, and run from Γ up to the wave that doubles the primitive cell. A point with * is interpolated, which is least sure for the lowest branches, and can make a real mode imaginary, or an imaginary one real. At ζ = 0 the longitudinal modes have their shift for that direction."]}, "run_times": {"this_property": ["r²SCAN single point, 27 runs (8 atoms, 128 k-points): 22 to 33 s each on 4 vCPUs (AMD EPYC), summing to 11 min.", "r²SCAN single point, 87 runs (16 atoms, 64 k-points): 9 to 29 s each on 16 vCPUs (AMD EPYC), summing to 22 min.", "r²SCAN DFPT permittivity and Born charges with their ground state (8 atoms, 96 k-points, further k-points of its own for the field's response): 26 s on 16 vCPUs (AMD EPYC).", "phonopy, phonon spectrum and thermal properties from given force constants (8 atoms): 3 s on 4 vCPUs (AMD EPYC).", "phonopy, phonon spectrum and thermal properties from given force constants (8 atoms): 18 s on 1 vCPU (Intel Xeon).", "phonopy, phonon density of states from given force constants (8 atoms): 8 s on 1 vCPU (Intel Xeon).", "phonopy, phonon dispersion from given force constants (8 atoms): 1 s on 1 vCPU (Intel Xeon).", "Together these used 6.6 vCPU-hours."]}}